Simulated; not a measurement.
{"formula": "CuNiO2", "space_group": "C2/m", "property": "relaxed structure and formation energy", "method": {"name": "r²SCAN+U (U = 2.4 eV on Ni)", "program": "dft", "known_error": "On oxides and halides with a U in our tests, it missed measured formation enthalpies by 0.03 eV per atom and volumes by 1% on average. Its competing phases and elements may have used any of our builds. Put on one zero, their energies agreed within 0.13 meV per atom in nine of ten, but about one magnetic run in fifty ended in another state."}, "notes": ["A learned potential took the relaxation's first steps, and DFT finished it. No distortion of lower symmetry was looked for, except any that an order of spins or orbitals brings, so the crystal may be unstable against one.", "The hull is built from a list of measured and predicted phases of these elements, in the same method. Most of those were relaxed by a learned potential and then loosely by DFT, which in a few left the potential's cell as it was.", "The energies of the metals with a U, and of O₂, F₂ and Cl₂, each have a shift that is fitted to measured formation enthalpies.", "The formation energy is relative to fcc Cu, Ni's fitted energy and O₂'s fitted energy.", "The relaxed crystal is itself among the listed phases, one from the Materials Project.", "r²SCAN binds monovalent Cu in oxides too weakly against divalent Cu and the metal, by about 0.1 eV for each Cu atom in our test against measurement. So it makes Cu₂O unstable against CuO and Cu, though the real one is stable.", "Its gap is called direct or indirect in the zone of the magnetic cell, which is twice as large as the crystal's primitive cell and folds its bands.", "r²SCAN+U can choose the wrong magnetic order, or give one to a crystal that really has none."], "caution": "Some of these results are doubtful; see the notes after them.", "values": {"formation_energy_eV_per_atom": -1.008, "energy_above_hull_meV_per_atom": 31, "band_gap_eV": 1.15, "gap_is_direct": false, "least_direct_gap_eV": 1.59, "density_g_per_cm3": 6.65, "volume_Å3_per_atom": 9.62, "magnetic_order": "antiferromagnetic", "kind_of_order_is_decided_in_this_method": true, "net_moment_μB_per_formula_unit": 0.0, "dimensions_of_bonding": 3, "is_polar": false, "nearest_neighbours_Å": {"Cu–O": 1.96, "Ni–O": 2.06}, "neighbours": {"Cu": "6 O (4 at 1.96 and 2 at 2.82 Å), 2 Ni at 2.80 Å and 2 Cu at 2.83 Å [CuO₄ square; 2 more O at 3.27 Å]", "Ni": "6 O (2 at 2.06 and 4 at 2.09 Å) [NiO₆ octahedron, angles 84 to 96°]", "O": "3 Cu (2 at 1.96 and 1 at 2.82 Å) and 3 Ni (1 at 2.06 and 2 at 2.09 Å)"}, "shortest_distances_of_other_pairs_Å": {"Ni–Ni": 2.83}, "lowest_mixture_of_other_formulas": [{"formula": "CuO", "space_group": "C2/c", "share_of_atoms": 0.5, "formation_energy_eV_per_atom": -0.845, "structure_is_from": "the Materials Project"}, {"formula": "NiO", "space_group": "Fm-3m", "share_of_atoms": 0.5, "formation_energy_eV_per_atom": -1.234, "structure_is_from": "the Materials Project"}], "energy_above_that_mixture_meV_per_atom": 31}, "measured": ["Measured on CuNiO2 (phase not stated): band gap 2.4 eV (sol-gel film, grain size 115 nm).", "Measured on CuNiO2 (phase not stated): band gap 2.4 eV (sol-gel film on p-Si)."], "structure": {"cell": {"a": 5.47, "b": 2.825, "c": 5.603, "beta": 117.26}, "sites": [["Cu", "2a", 0, 0, 0], ["Ni", "2c", 0, 0, 0.5], ["O", "4i", 0.4201, 0, 0.7312]], "relaxed_in": "r²SCAN+U (U = 2.4 eV on Ni)", "before_relaxation": {"source": "a calculated one from the Materials Project", "space_group": "C2/m", "cell": {"a": 5.493, "b": 2.865, "c": 5.697, "beta": 118.58}, "sites": [["Cu", "2a", 0, 0, 0], ["Ni", "2c", 0, 0, 0.5], ["O", "4i", 0.4291, 0, 0.7313]]}}, "notes_on_the_results": {"notes": ["Through its 6 O, Cu shares edges with 6 Cu and 6 Ni, and corners with 6 Ni. Through its 6 O, Ni shares edges with 6 Cu and 6 Ni, and corners with 6 Cu.", "Another structure of this formula, one built by analogy with a form of CuFeO₂, in space group P6_3/mmc, lies 92 meV per atom above the crystal.", "A non-collinear magnetic order, of which none was calculated, is likely to be lower.", "Occupations of the d shells' natural orbitals, out of 1 for each spin, with U = 2.4 eV on Ni: Ni, majority 1.00 × 3, 0.99, 0.98 and minority 1.00, 0.99 × 2, 0.17, 0.15.", "The crystal has moments on Cu, which has no U, and in our tests on such compounds the gap in r²SCAN+U was typically a third of HSE06's."]}, "run_times": {"relaxation_and_ground_state": ["The learned potential PET-OMat, first guess at the structure, which DFT may not use (4 atoms): 12 s on 4 vCPUs (AMD EPYC).", "r²SCAN+U single point, 16 runs: from 4 s (4 atoms, 500 k-points, light settings) to 13 s (8 atoms, 250 k-points, spin-polarised, light settings) on 4 vCPUs (AMD EPYC), summing to 2.3 min.", "r²SCAN+U single point, 3 runs (spin-polarised): from 7 s (16 atoms, 120 k-points, light settings) to 14 s (16 atoms, 288 k-points) on 16 vCPUs (AMD EPYC), summing to 29 s.", "r²SCAN+U search for the lowest filling of the orbitals (4 atoms, 64 k-points, spin-polarised, light settings): 4 s on 4 vCPUs (AMD EPYC).", "r²SCAN+U relaxation, 3 runs (spin-polarised): from 8 s (4 atoms, 500 k-points, 7 steps) to 14 s (16 atoms, 112 k-points, 8 steps) on 16 vCPUs (AMD EPYC), summing to 32 s.", "r²SCAN+U relaxation (8 atoms, 112 k-points, spin-polarised, 7 steps): 15 s on 4 vCPUs (AMD EPYC).", "r²SCAN+U single point with band energies, 3 runs (8 atoms, 576 k-points, spin-polarised): from 11 s (bands at 214 k-points) to 11 s (bands at 44 k-points) on 16 vCPUs (AMD EPYC), summing to 33 s.", "Together these used 36 vCPU-minutes."]}}